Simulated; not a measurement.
{"material": "amorphous Si₇₅Al₁₅Zr₁₀ oxide", "family": "silicate glasses and oxynitrides", "design": {"base": "Si", "second": "Al", "second_percent": 15, "third": "Zr", "third_percent": 10, "fourth": null, "fourth_percent": 0, "nitrogen": 0}, "nominal_atomic_percent": {"Al": 5.13, "O": 65.81, "Si": 25.64, "Zr": 3.42}, "method": "One cell of this glass, which learned potentials quenched from the melt and DFT then relaxed. One cell's values scatter about the glass's. Springs kept the hot anions from pairing. So fast a quench leaves more disorder than a real glass has, and the composition may really crystallise or unmix. VASP then calculated the cells in r²SCAN+rVV10 at one k-point, without spin. A cell counts as relaxed if no force is over 0.15 eV/Å. A learned potential proposes how the ions follow a strain or a field, and directions in which it slides are pinned. That can leave one cell's modulus a fifth too high. The moduli are Voigt's averages, an upper bound. Neighbours are counted within 1.32 times the cation's usual distance to its three nearest anions, and their means are over the cations. The mean bond length averages each kind of bond's median. The formation energy is from the elements' crystals and molecules, whose runs had their own cutoff and k-meshes, with no correction. The electrons' responses are plain r²SCAN's. The spectrum is of independent electrons on a finer mesh, with the empty bands raised by HSE06's shift. Tauc's line is fitted where α is 30,000 to 200,000 per cm, and no gap is given where it ends well below the cells' lowest transitions. The index is at 633 nm, from ε∞ in a finite field, with that spectrum's dispersion.", "check_against_measurements": {"summary": "Against measurements on dense films and bulk glasses of oxides and oxynitrides, this method's mean error, and its root-mean-square error in a change, were: density 1% low and 5% (45 cases); Young's modulus 18% low and 21% (29 cases); index 1% high and 3% (34 cases); dielectric constant κ 3% low and 37% (76 cases); Tauc gap 13% low and 23% (31 cases, and 1 with no value). Over amorphous materials of all sorts, they were 1% high and 2% for 50 bond lengths, and 1% high and 13% for 53 coordination numbers. No formation energy or thermal conductivity was compared.", "properties": {"density": {"bar": "met", "least_change_taken_as_resolved": "12%"}, "Young's modulus": {"bar": "missed, with an error in a change of 21% (23% among films), against a bar of 11% and 64% for predicting no change", "least_change_taken_as_resolved": "26%"}, "refractive index": {"bar": "missed, with an error in a change of 4.1% among films, against a bar of 3.5% and 19% for predicting no change", "least_change_taken_as_resolved": "7%"}, "dielectric constant κ": {"bar": "missed, with an error in a change of 37% (45% among films), against a bar of 15% and 90% for predicting no change", "least_change_taken_as_resolved": "45%"}, "Tauc gap": {"bar": "missed, with an error in a change of 23%, against a bar of 9% and 39% for predicting no change", "least_change_taken_as_resolved": "26%"}, "mean bond length": {"bar": "missed, with an error in a change of 2.7% among films, against a bar of 2% and 22% for predicting no change", "least_change_taken_as_resolved": "4%"}, "mean coordination number": {"bar": "missed, with an error in a change of 13% (15% among films), against a bar of 10% and 69% for predicting no change", "least_change_taken_as_resolved": "17%"}}}, "atoms_in_the_cell": {"Al": 4, "O": 64, "Si": 25, "Zr": 4}, "density_g_per_cm3": 2.682, "youngs_modulus_gpa": 62.339, "mean_coordination": 4.061, "mean_bond_length_angstrom": 1.683, "formation_energy_ev_per_atom": -3.033, "bulk_modulus_gpa": 46.797, "shear_modulus_gpa": 24.39, "failures": [], "structure_from_the_learned_potential": {"cubic_cell_side_angstrom": 11.088, "positions_angstrom": {"Al": [[10.878, 9.573, 2.384], [8.79, 10.475, 10.404], [8.112, 1.974, 10.516], [5.338, 10.184, 7.894]], "O": [[0.339, 10.478, 3.761], [6.543, 5.036, 2.679], [1.93, 3.928, 4.306], [11.048, 4.96, 7.722], [11.071, 7.496, 7.078], [6.216, 7.156, 9.252], [10.218, 5.539, 10.624], [4.736, 5.432, 10.509], [2.074, 5.896, 0.254], [3.424, 2.567, 0.662], [3.562, 10.56, 0.315], [2.243, 9.847, 5.332], [6.506, 6.9, 0.781], [7.482, 5.128, 10.292], [3.313, 8.231, 7.101], [1.907, 1.341, 4.807], [2.076, 6.01, 6.539], [8.73, 5.677, 1.497], [8.941, 0.838, 9.425], [11.034, 5.54, 5.16], [1.616, 3.084, 6.774], [1.745, 9.235, 10.154], [6.319, 0.405, 8.339], [5.849, 2.83, 7.531], [4.545, 3.314, 2.893], [8.971, 3.254, 0.171], [4.649, 5.926, 6.96], [1.426, 3.438, 9.304], [4.631, 5.705, 4.322], [7.112, 9.663, 4.683], [6.722, 8.932, 7.434], [3.943, 2.858, 5.638], [1.831, 6.542, 3.696], [5.707, 1.369, 1.616], [10.424, 2.439, 7.869], [0.208, 4.901, 2.551], [3.356, 0.809, 2.548], [8.703, 7.431, 8.356], [7.973, 0.528, 0.608], [9.863, 9.733, 8.145], [6.518, 2.391, 10.032], [8.442, 0.556, 5.963], [7.673, 0.779, 3.309], [4.646, 10.343, 6.338], [1.195, 10.592, 1.339], [3.044, 9.192, 2.488], [7.623, 9.276, 9.994], [4.142, 5.902, 1.983], [9.137, 9.542, 2.694], [6.127, 1.527, 5.197], [8.89, 8.42, 6.006], [7.456, 7.531, 3.082], [4.319, 8.285, 4.732], [4.097, 1.655, 9.009], [4.328, 9.607, 9.133], [0.164, 7.99, 1.757], [3.785, 7.861, 11.021], [6.231, 4.265, 5.544], [1.084, 0.671, 10.048], [6.588, 9.913, 2.106], [10.327, 10.001, 11.067], [0.217, 0.123, 6.335], [2.951, 6.443, 8.957], [6.659, 6.986, 5.634]], "Si": [[4.252, 2.034, 1.921], [0.46, 6.015, 6.625], [7.329, 0.52, 4.861], [9.739, 8.306, 7.424], [2.341, 2.781, 5.378], [3.391, 9.287, 10.353], [6.207, 6.098, 10.48], [3.613, 9.222, 5.845], [0.777, 10.379, 10.795], [1.143, 11.001, 5.036], [0.556, 3.472, 7.94], [5.703, 1.82, 8.789], [7.337, 6.292, 2.028], [7.291, 8.442, 5.916], [3.264, 6.66, 7.41], [7.668, 9.131, 3.042], [3.367, 6.351, 10.521], [6.954, 0.405, 1.873], [5.512, 2.841, 5.975], [8.865, 4.84, 0.032], [0.965, 5.178, 3.935], [5.579, 5.751, 5.666], [7.378, 8.186, 8.877], [4.945, 4.875, 2.906], [2.823, 10.579, 1.777]], "Zr": [[9.794, 0.618, 7.461], [3.464, 7.396, 3.179], [2.536, 2.049, 10.076], [0.282, 6.191, 1.047]]}}, "structure_relaxed_by_dft": {"cubic_cell_side_angstrom": 11.083, "positions_angstrom": {"Al": [[10.883, 9.576, 2.393], [8.77, 10.47, 10.41], [8.109, 1.971, 10.523], [5.343, 10.181, 7.888]], "O": [[0.359, 10.486, 3.755], [6.547, 5.024, 2.668], [1.925, 3.93, 4.314], [11.039, 4.967, 7.724], [11.076, 7.502, 7.072], [6.213, 7.145, 9.24], [10.222, 5.545, 10.601], [4.738, 5.42, 10.505], [2.08, 5.89, 0.263], [3.416, 2.568, 0.657], [3.55, 10.561, 0.313], [2.248, 9.853, 5.344], [6.512, 6.898, 0.775], [7.488, 5.124, 10.282], [3.328, 8.224, 7.081], [1.922, 1.346, 4.815], [2.081, 5.998, 6.549], [8.738, 5.679, 1.489], [8.932, 0.835, 9.434], [11.032, 5.547, 5.159], [1.599, 3.078, 6.783], [1.752, 9.218, 10.138], [6.323, 0.409, 8.33], [5.851, 2.84, 7.54], [4.533, 3.31, 2.899], [8.976, 3.251, 0.178], [4.654, 5.918, 6.958], [1.419, 3.442, 9.316], [4.638, 5.708, 4.311], [7.11, 9.651, 4.675], [6.721, 8.93, 7.431], [3.938, 2.877, 5.656], [1.84, 6.54, 3.691], [5.689, 1.359, 1.623], [10.398, 2.447, 7.886], [0.205, 4.9, 2.547], [3.333, 0.813, 2.546], [8.704, 7.431, 8.357], [7.965, 0.526, 0.614], [9.872, 9.73, 8.146], [6.512, 2.387, 10.043], [8.426, 0.53, 5.977], [7.661, 0.78, 3.314], [4.668, 10.334, 6.322], [1.174, 10.584, 1.318], [3.009, 9.198, 2.495], [7.606, 9.275, 9.989], [4.144, 5.893, 1.967], [9.139, 9.545, 2.687], [6.116, 1.53, 5.206], [8.887, 8.42, 6.007], [7.457, 7.526, 3.077], [4.328, 8.286, 4.707], [4.091, 1.646, 9.004], [4.337, 9.6, 9.129], [0.174, 7.996, 1.76], [3.796, 7.861, 11.034], [6.234, 4.262, 5.539], [1.072, 0.65, 10.009], [6.58, 9.903, 2.107], [10.31, 9.966, 11.034], [0.214, 0.143, 6.333], [2.965, 6.455, 8.962], [6.664, 6.981, 5.631]], "Si": [[4.238, 2.034, 1.925], [0.464, 6.018, 6.626], [7.316, 0.523, 4.867], [9.741, 8.304, 7.422], [2.339, 2.788, 5.39], [3.397, 9.282, 10.347], [6.209, 6.09, 10.471], [3.625, 9.22, 5.828], [0.761, 10.353, 10.768], [1.151, 11.006, 5.041], [0.542, 3.474, 7.949], [5.703, 1.821, 8.791], [7.34, 6.285, 2.025], [7.286, 8.44, 5.912], [3.273, 6.657, 7.41], [7.67, 9.126, 3.04], [3.374, 6.349, 10.528], [6.943, 0.405, 1.879], [5.51, 2.847, 5.982], [8.873, 4.838, 0.025], [0.966, 5.18, 3.933], [5.582, 5.747, 5.661], [7.372, 8.182, 8.871], [4.946, 4.869, 2.899], [2.798, 10.581, 1.772]], "Zr": [[9.784, 0.616, 7.471], [3.467, 7.397, 3.151], [2.523, 2.035, 10.071], [0.282, 6.194, 1.045]]}}, "run_times": ["melt and quench on the learned potential PET-MAD-S 1.6 (with VASP's single points, to correct its pressure), 6 runs (97 to 102 atoms): 4,886 to 8,638 s each on 4 vCPUs (AMD EPYC).", "r²SCAN+rVV10 relaxation in VASP, 6 runs (97 to 102 atoms): 337 to 609 s each on 16 vCPUs (AMD EPYC, Intel Xeon).", "r²SCAN response to a field in VASP, 4 runs (97 to 102 atoms): 1,693 to 2,090 s each on 16 vCPUs (AMD EPYC).", "r²SCAN response to a field in VASP (again, by damped steps, as the Born charges had missed their sum rule), 2 runs (100 to 102 atoms): 2,431 to 2,758 s each on 16 vCPUs (AMD EPYC).", "r²SCAN+rVV10 force constants in VASP, 4 runs (97 to 102 atoms): 463 to 826 s each on 16 vCPUs (AMD EPYC).", "r²SCAN+rVV10 elastic constants in VASP, 6 runs (97 to 102 atoms): 742 to 1,256 s each on 16 vCPUs (AMD EPYC, Intel Xeon).", "HSE06 levels in VASP, 4 runs (97 to 102 atoms): 135 to 471 s each on 16 vCPUs (AMD EPYC).", "r²SCAN optical spectrum in VASP, 4 runs (97 to 102 atoms): 472 to 677 s each on 16 vCPUs (AMD EPYC, Intel Xeon)."]}